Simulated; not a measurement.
{"formula": "Na2Nb3Cl9", "space_group": "C2/m", "property": "elastic stiffness", "method": {"name": "r²SCAN, from the stresses under small strains with the atoms relaxed, at 0 K", "program": "dft", "known_error": "In our tests of r²SCAN on semiconductors and insulators without moments, the bulk modulus was typically 6% from the measured one (167 crystals), and the shear modulus 4%, mostly too high (57)."}, "notes": ["The remaining notes are on the crystal's structure and ground state.", "The gap of a halide in r²SCAN is typically 25 to 35% too narrow, by our tests."], "caution": "Some of these results are doubtful; see the notes after them.", "values": {"bulk_modulus_GPa": null, "shear_modulus_GPa": null, "young_modulus_GPa": null, "poisson_ratio": null, "elastically_stable": null, "elastic_constants_GPa": null, "density_g_per_cm3": 3.24}, "structure": {"cell": {"a": 9.523, "b": 16.133, "c": 9.364, "beta": 113.38}, "sites": [["Na", "8j", 0.1158, 0.1608, 0.35], ["Nb", "4i", 0.3639, 0, 0.1266], ["Nb", "8j", 0.1361, 0.4101, 0.1442], ["Cl", "4g", 0, 0.287, 0], ["Cl", "4i", 0.1748, 0, 0.6606], ["Cl", "4i", 0.193, 0, 0.2867], ["Cl", "8j", 0.0032, 0.394, 0.3192], ["Cl", "8j", 0.1793, 0.1074, 0.9779], ["Cl", "8j", 0.1887, 0.2049, 0.6643]], "relaxed_in": "r²SCAN", "starting_structure": "a calculated one from the Materials Cloud three-dimensional crystals database, as copied in the data set Massive Atomic Diversity"}, "ground_state": {"method": "r²SCAN", "program": "dft", "energy_above_hull_meV_per_atom": 4, "magnetic_order": "none"}, "notes_on_the_results": {"notes": ["A strain of about 1% moves atoms by up to 0.35 Å, too far for the stresses to be taken as linear in it, so there are no reliable elastic constants. The crystal is very soft along that motion, or unstable. Atoms of the site Na move furthest, one of them roughly along [1−12], under the strain ε₂ = −1%, ε₄ = +1.5% (x along a and y in the plane of a and b).", "A linear fit to the stresses all the same gives, in GPa, C₁₁ = 37.9, C₁₂ = 17.5, C₁₃ = 14.0, C₂₂ = 39.9, C₂₃ = 5.0, C₃₃ = 41.0, C₄₄ = −1.9, C₅₅ = 12.3, C₆₆ = 12.9, C₁₅ = 3.6, C₂₅ = −2.3, C₃₅ = −3.3, C₄₆ = −0.5 (atoms relaxed under strains of about 1%, x along a and y in the plane of a and b). By those the crystal would be mechanically unstable, but such a fit can't show that it is. These numbers may be far off, and don't count as results."]}, "run_times": {"this_property": ["r²SCAN relaxation in a fixed cell for the elastic constants, 8 runs (28 atoms, 3×3×3 k-mesh): from 15 s (5 steps) to 90 s (6 steps) on 16 vCPUs, summing to 4.2 min."]}}